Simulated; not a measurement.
{"formula": "CaLa2Ni8Pt", "space_group": "R-3m", "property": "relaxed structure and formation energy", "method": {"name": "r²SCAN", "program": "dft", "known_error": "On magnetic metals in our tests, it missed measured formation enthalpies by 0.08 eV per atom and volumes by 2% on average. Its competing phases and elements may have used any of our builds. Put on one zero, their energies agreed within 0.13 meV per atom in nine of ten, but about one magnetic run in fifty ended in another state."}, "notes": ["A learned potential took the relaxation's first steps, and DFT finished it. No distortion of lower symmetry was looked for, except any that an order of spins or orbitals brings, so the crystal may be unstable against one.", "The values with spin–orbit coupling rest on a further run, with no atom moved and the spins started along c. All the others leave it out.", "The hull is built from a list of measured and predicted phases of these elements, in the same method. Most of those were relaxed by a learned potential and then loosely by DFT, which in a few left the potential's cell as it was.", "In our tests the cohesive energies of 22 transition metals missed by 0.4 eV per atom on average, and a compound carries its elements' errors in proportion.", "The states at the Fermi level are averaged over about 0.1 eV.", "A label such as Ni1 counts that element's sites, in the structure's order.", "The formation energy is relative to fcc Ca, double hcp La, ferromagnetic fcc Ni and fcc Pt.", "Our list of phases has no other structure of this formula, so none was compared."], "caution": "Some of these results are doubtful; see the notes after them.", "structure": {"cell": {"a": 5.028, "c": 25.25}, "sites": [["Ca", "3a", 0, 0, 0], ["La", "6c", 0, 0, 0.1332], ["Ni", "6c", 0, 0, 0.3325], ["Ni", "18h", 0.166, 0.834, 0.2571], ["Pt", "3b", 0, 0, 0.5]], "relaxed_in": "r²SCAN", "before_relaxation": {"source": "a calculated one from the Open Quantum Materials Database", "space_group": "R-3m", "cell": {"a": 5.061, "c": 25.173}, "sites": [["Ca", "3a", 0, 0, 0], ["La", "6c", 0, 0, 0.1345], ["Ni", "6c", 0, 0, 0.3327], ["Ni", "18h", 0.1653, 0.8347, 0.2556], ["Pt", "3b", 0, 0, 0.5]]}}, "values": {"formation_energy_eV_per_atom": -0.325, "energy_above_hull_meV_per_atom": 65, "cohesive_energy_eV_per_atom": 4.73, "band_gap_eV": 0.0, "states_at_fermi_level_per_eV_per_atom": 0.58, "unenhanced_sommerfeld_coefficient_mJ_per_K2_per_mol_of_atoms": 1.37, "density_g_per_cm3": 8.85, "volume_Å3_per_atom": 15.36, "magnetic_order": "ferromagnetic", "kind_of_order_is_decided_in_this_method": false, "net_moment_μB_per_formula_unit": 1.95, "formation_energy_with_spin_orbit_eV_per_atom": -0.321, "band_gap_with_spin_orbit_eV": 0.0, "states_at_fermi_level_with_spin_orbit_per_eV_per_atom": 0.58, "dimensions_of_bonding": 3, "is_polar": false, "nearest_neighbours_Å": {"Ni–Ni": 2.39, "Ni–Pt": 2.71, "Ca–Ni": 2.9, "La–Ni": 2.9}, "neighbours": {"Ca": "18 Ni (6 at 2.90 and 12 at 3.17 Å) and 2 La at 3.36 Å", "La": "9 Ni (6 at 2.90 and 3 at 3.45 Å), 3 Pt at 3.02 Å, 3 La at 3.36 Å and 1 Ca at 3.36 Å", "Ni1": "9 Ni (3 at 2.39, 3 at 2.43 and 3 at 2.90 Å) and 3 Ca at 2.90 Å", "Ni2": "6 Ni at 2.39 to 2.52 Å, 1 Pt at 2.71 Å, 3 La (2 at 2.90 and 1 at 3.45 Å) and 2 Ca at 3.17 Å", "Pt": "6 Ni at 2.71 Å and 6 La at 3.02 Å [distorted icosahedron]"}, "lowest_mixture_of_other_formulas": [{"formula": "LaNi5", "space_group": "P6/mmm", "share_of_atoms": 0.8, "formation_energy_eV_per_atom": -0.235, "structure_is_from": "the Materials Project"}, {"formula": "Ca3La2Pt4", "space_group": "P2_1/c", "share_of_atoms": 0.15, "formation_energy_eV_per_atom": -1.076, "structure_is_from": "Alexandria"}, {"formula": "Ca7Pt3", "space_group": "Pnma", "share_of_atoms": 0.033, "formation_energy_eV_per_atom": -0.769, "structure_is_by_analogy": true}, {"formula": "Ca3Pt2", "space_group": "R-3", "share_of_atoms": 0.017, "formation_energy_eV_per_atom": -0.911, "structure_is_from": "the Materials Project"}], "energy_above_that_mixture_meV_per_atom": 65}, "notes_on_the_results": {"notes": ["The magnetic order is undecided, since the lowest states are too close to rank with confidence. DFT often gives a metal weak moments that the real one lacks, so this one's may not be real."]}, "run_times": {"relaxation_and_ground_state": ["The learned potential PET-OMat, first guess at the structure, which DFT may not use (12 atoms): 9 s on 4 vCPUs (AMD EPYC).", "r²SCAN single point, 7 runs (12 atoms): from 13 s (196 k-points, light settings) to 28 s (256 k-points, spin-polarised, light settings) on 4 vCPUs, summing to 2.6 min.", "r²SCAN single point, 26 runs (spin-polarised): from 8 s (12 atoms, 196 k-points, light settings) to 64 s (24 atoms, 128 k-points, light settings) on 16 vCPUs, summing to 12 min.", "r²SCAN relaxation (12 atoms, 242 k-points, spin-polarised, 5 steps): 18 s on 16 vCPUs (AMD EPYC).", "r²SCAN single point, 2 runs (12 atoms, 196 k-points, spin-polarised, light settings): 4.2 to 5.5 min each on 4 vCPUs (Intel Xeon).", "r²SCAN single point, 2 runs (spin-polarised, light settings): 34 s (24 atoms, 98 k-points) and 3.1 min (12 atoms, 196 k-points) on 16 vCPUs (AMD EPYC).", "r²SCAN single point with band energies (12 atoms, 512 k-points, bands at 150 k-points, spin-polarised): 32 s on 16 vCPUs (AMD EPYC).", "r²SCAN single point with density of states (12 atoms, 108 k-points, 864-point k-mesh for the density of states, spin-polarised): 13 s on 16 vCPUs (AMD EPYC).", "r²SCAN+SOC single point with density of states (12 atoms, 108 k-points, 864-point k-mesh for the density of states): 48 s on 16 vCPUs (Intel Xeon).", "Together these used 5.5 vCPU-hours."]}}